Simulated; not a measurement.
{"series": "exchange with a surface group, as the face changes (reaction: H₂(g) + Cl* → H* + HCl(g); crystal: Ge; cover of the other sites: Cl; at a surface Ge atom)", "what_changes": "the face", "about": "These values are gathered from the members' own records, and the series may have further members that aren't given here. A pair of members is compared in the methods that have both. The methods disagree on it if two put it in opposite orders, each by more than any stated margin, and it's otherwise too close to tell if one is within that margin. Signs are counted likewise. A percentage is null where the mean size is within the margin. Agreement between methods doesn't show that they're right.", "quantities": [{"quantity": "the barrier from the lowest earlier minimum on the surface to the saddle, in eV", "methods_and_checks": ["Plane-wave PAW DFT on slabs in the DFT code, with no zero-point terms. A learned potential proposed the structures, r²SCAN+rVV10 converged them, and any other method is a single point on those. This sort of step hasn't been checked against measurements. Where 17 of our saddles' energies from the gas were set against experiments, mostly for small molecules on silicon and metals, r²SCAN+rVV10 was off by 0.38 eV on average (70% of their mean size), and too low in 16. On the same structures the error was 0.30 eV (55%) in rev-vdW-DF2, 0.28 eV (51%) in RPBE. RPBE has no dispersion term, so can put a state that dispersion binds, as it does a large adsorbed molecule, far too high. The methods' agreement is therefore also counted without it. A value “on a cluster” is a hybrid's on the slab, corrected to the named method on a cluster that is cut from it, and so isn't independent of that hybrid's."], "members": [{"member": "(001)-2×1", "r²SCAN+rVV10": 1.69, "CCSD(T) on a cluster": 1.87, "HSE06-D3(BJ)": 1.72, "rev-vdW-DF2": 1.63, "RPBE": 2.05, "ωB97M-V": 1.77}, {"member": "(110)", "note": "Its own record lists a doubt.", "r²SCAN+rVV10": 1.74, "CCSD(T) on a cluster": 2.13, "HSE06-D3(BJ)": 1.8, "rev-vdW-DF2": 1.62, "RPBE": 1.77, "ωB97M-V": 2.05}, {"member": "(111)", "r²SCAN+rVV10": 2.04, "CCSD(T) on a cluster": 2.39, "HSE06-D3(BJ)": 2.1, "rev-vdW-DF2": 1.95, "RPBE": 2.17, "ωB97M-V on a cluster": 2.31}], "agreement": {"margin": 0.03, "all methods but CCSD(T) on a cluster and RPBE and ωB97M-V on a cluster": {"on_each_member's_sign": {"agree": 3, "disagree": 0}, "on_each_pair's_order": {"agree": 2, "disagree": 0, "too_close_to_tell": 1}}, "all methods": {"on_each_member's_sign": {"agree": 3, "disagree": 0}, "on_each_pair's_order": {"agree": 2, "disagree": 1}}, "HSE06-D3(BJ) against r²SCAN+rVV10": {"on_each_member's_sign": {"agree": 3, "disagree": 0}, "on_each_pair's_order": {"agree": 3, "disagree": 0}, "mean_difference": 0.05, "mean_absolute_difference_as_percent_of_the_mean_size": 2.7, "mean_absolute_difference_in_changes_between_members_as_percent_of_their_mean_size": 8.6}, "rev-vdW-DF2 against r²SCAN+rVV10": {"on_each_member's_sign": {"agree": 3, "disagree": 0}, "on_each_pair's_order": {"agree": 2, "disagree": 0, "too_close_to_tell": 1}, "mean_difference": -0.09, "mean_absolute_difference_as_percent_of_the_mean_size": 4.9, "mean_absolute_difference_in_changes_between_members_as_percent_of_their_mean_size": 17.1}, "ωB97M-V against r²SCAN+rVV10": {"on_each_member's_sign": {"agree": 2, "disagree": 0}, "on_each_pair's_order": {"agree": 1, "disagree": 0}, "mean_difference": 0.195, "mean_absolute_difference_as_percent_of_the_mean_size": 11.4, "mean_absolute_difference_in_changes_between_members_as_percent_of_their_mean_size": 460.0}, "CCSD(T) on a cluster against r²SCAN+rVV10": {"on_each_member's_sign": {"agree": 3, "disagree": 0}, "on_each_pair's_order": {"agree": 3, "disagree": 0}, "mean_difference": 0.307, "mean_absolute_difference_as_percent_of_the_mean_size": 16.8, "mean_absolute_difference_in_changes_between_members_as_percent_of_their_mean_size": 60.0}, "RPBE against r²SCAN+rVV10": {"on_each_member's_sign": {"agree": 3, "disagree": 0}, "on_each_pair's_order": {"agree": 2, "disagree": 1}, "mean_difference": 0.173, "mean_absolute_difference_as_percent_of_the_mean_size": 9.5, "mean_absolute_difference_in_changes_between_members_as_percent_of_their_mean_size": 94.3}}}, {"quantity": "the largest rise on the whole way from the reactants to the products, any desorption included, in eV", "methods_and_checks": ["Plane-wave PAW DFT on slabs in the DFT code, with no zero-point terms. A learned potential proposed the structures, r²SCAN+rVV10 converged them, and any other method is a single point on those. This sort of step hasn't been checked against measurements. Where 17 of our saddles' energies from the gas were set against experiments, mostly for small molecules on silicon and metals, r²SCAN+rVV10 was off by 0.38 eV on average (70% of their mean size), and too low in 16. On the same structures the error was 0.30 eV (55%) in rev-vdW-DF2, 0.28 eV (51%) in RPBE. RPBE has no dispersion term, so can put a state that dispersion binds, as it does a large adsorbed molecule, far too high. The methods' agreement is therefore also counted without it. A value “on a cluster” is a hybrid's on the slab, corrected to the named method on a cluster that is cut from it, and so isn't independent of that hybrid's."], "members": [{"member": "(001)-2×1", "r²SCAN+rVV10": 1.69, "CCSD(T) on a cluster": 1.87, "HSE06-D3(BJ)": 1.72, "rev-vdW-DF2": 1.63, "RPBE": 2.05, "ωB97M-V": 1.77}, {"member": "(110)", "note": "Its own record lists a doubt.", "r²SCAN+rVV10": 1.74, "CCSD(T) on a cluster": 2.13, "HSE06-D3(BJ)": 1.8, "rev-vdW-DF2": 1.62, "RPBE": 1.77, "ωB97M-V": 2.05}, {"member": "(111)", "r²SCAN+rVV10": 2.04, "CCSD(T) on a cluster": 2.39, "HSE06-D3(BJ)": 2.1, "rev-vdW-DF2": 1.95, "RPBE": 2.17, "ωB97M-V on a cluster": 2.31}], "agreement": {"margin": 0.03, "all methods but CCSD(T) on a cluster and RPBE and ωB97M-V on a cluster": {"on_each_member's_sign": {"agree": 3, "disagree": 0}, "on_each_pair's_order": {"agree": 2, "disagree": 0, "too_close_to_tell": 1}}, "all methods": {"on_each_member's_sign": {"agree": 3, "disagree": 0}, "on_each_pair's_order": {"agree": 2, "disagree": 1}}, "HSE06-D3(BJ) against r²SCAN+rVV10": {"on_each_member's_sign": {"agree": 3, "disagree": 0}, "on_each_pair's_order": {"agree": 3, "disagree": 0}, "mean_difference": 0.05, "mean_absolute_difference_as_percent_of_the_mean_size": 2.7, "mean_absolute_difference_in_changes_between_members_as_percent_of_their_mean_size": 8.6}, "rev-vdW-DF2 against r²SCAN+rVV10": {"on_each_member's_sign": {"agree": 3, "disagree": 0}, "on_each_pair's_order": {"agree": 2, "disagree": 0, "too_close_to_tell": 1}, "mean_difference": -0.09, "mean_absolute_difference_as_percent_of_the_mean_size": 4.9, "mean_absolute_difference_in_changes_between_members_as_percent_of_their_mean_size": 17.1}, "ωB97M-V against r²SCAN+rVV10": {"on_each_member's_sign": {"agree": 2, "disagree": 0}, "on_each_pair's_order": {"agree": 1, "disagree": 0}, "mean_difference": 0.195, "mean_absolute_difference_as_percent_of_the_mean_size": 11.4, "mean_absolute_difference_in_changes_between_members_as_percent_of_their_mean_size": 460.0}, "CCSD(T) on a cluster against r²SCAN+rVV10": {"on_each_member's_sign": {"agree": 3, "disagree": 0}, "on_each_pair's_order": {"agree": 3, "disagree": 0}, "mean_difference": 0.307, "mean_absolute_difference_as_percent_of_the_mean_size": 16.8, "mean_absolute_difference_in_changes_between_members_as_percent_of_their_mean_size": 60.0}, "RPBE against r²SCAN+rVV10": {"on_each_member's_sign": {"agree": 3, "disagree": 0}, "on_each_pair's_order": {"agree": 2, "disagree": 1}, "mean_difference": 0.173, "mean_absolute_difference_as_percent_of_the_mean_size": 9.5, "mean_absolute_difference_in_changes_between_members_as_percent_of_their_mean_size": 94.3}}}, {"quantity": "the saddle's energy from the gas, in eV", "methods_and_checks": ["Plane-wave PAW DFT on slabs in the DFT code, with no zero-point terms. A learned potential proposed the structures, r²SCAN+rVV10 converged them, and any other method is a single point on those. This sort of step hasn't been checked against measurements. Where 17 of our saddles' energies from the gas were set against experiments, mostly for small molecules on silicon and metals, r²SCAN+rVV10 was off by 0.38 eV on average (70% of their mean size), and too low in 16. On the same structures the error was 0.30 eV (55%) in rev-vdW-DF2, 0.28 eV (51%) in RPBE. RPBE has no dispersion term, so can put a state that dispersion binds, as it does a large adsorbed molecule, far too high. The methods' agreement is therefore also counted without it. A value “on a cluster” is a hybrid's on the slab, corrected to the named method on a cluster that is cut from it, and so isn't independent of that hybrid's."], "members": [{"member": "(001)-2×1", "r²SCAN+rVV10": 1.66, "CCSD(T) on a cluster": 1.83, "HSE06-D3(BJ)": 1.67, "rev-vdW-DF2": 1.59, "RPBE": 2.06, "ωB97M-V": 1.73}, {"member": "(110)", "note": "Its own record lists a doubt.", "r²SCAN+rVV10": 1.67, "CCSD(T) on a cluster": 2.07, "HSE06-D3(BJ)": 1.79, "rev-vdW-DF2": 1.47, "RPBE": 1.74, "ωB97M-V": 1.99}, {"member": "(111)", "r²SCAN+rVV10": 2.01, "CCSD(T) on a cluster": 2.35, "HSE06-D3(BJ)": 2.05, "rev-vdW-DF2": 1.92, "RPBE": 2.18, "ωB97M-V on a cluster": 2.27}], "agreement": {"margin": 0.03, "all methods but CCSD(T) on a cluster and RPBE and ωB97M-V on a cluster": {"on_each_member's_sign": {"agree": 3, "disagree": 0}, "on_each_pair's_order": {"agree": 2, "disagree": 1}}, "all methods": {"on_each_member's_sign": {"agree": 3, "disagree": 0}, "on_each_pair's_order": {"agree": 2, "disagree": 1}}, "HSE06-D3(BJ) against r²SCAN+rVV10": {"on_each_member's_sign": {"agree": 3, "disagree": 0}, "on_each_pair's_order": {"agree": 2, "disagree": 0, "too_close_to_tell": 1}, "mean_difference": 0.0567, "mean_absolute_difference_as_percent_of_the_mean_size": 3.2, "mean_absolute_difference_in_changes_between_members_as_percent_of_their_mean_size": 31.4}, "rev-vdW-DF2 against r²SCAN+rVV10": {"on_each_member's_sign": {"agree": 3, "disagree": 0}, "on_each_pair's_order": {"agree": 2, "disagree": 0, "too_close_to_tell": 1}, "mean_difference": -0.12, "mean_absolute_difference_as_percent_of_the_mean_size": 6.7, "mean_absolute_difference_in_changes_between_members_as_percent_of_their_mean_size": 37.1}, "ωB97M-V against r²SCAN+rVV10": {"on_each_member's_sign": {"agree": 2, "disagree": 0}, "on_each_pair's_order": {"agree": 0, "disagree": 0, "too_close_to_tell": 1}, "mean_difference": 0.195, "mean_absolute_difference_as_percent_of_the_mean_size": 11.7, "mean_absolute_difference_in_changes_between_members_as_percent_of_their_mean_size": null}, "CCSD(T) on a cluster against r²SCAN+rVV10": {"on_each_member's_sign": {"agree": 3, "disagree": 0}, "on_each_pair's_order": {"agree": 2, "disagree": 0, "too_close_to_tell": 1}, "mean_difference": 0.303, "mean_absolute_difference_as_percent_of_the_mean_size": 17.0, "mean_absolute_difference_in_changes_between_members_as_percent_of_their_mean_size": 65.7}, "RPBE against r²SCAN+rVV10": {"on_each_member's_sign": {"agree": 3, "disagree": 0}, "on_each_pair's_order": {"agree": 2, "disagree": 0, "too_close_to_tell": 1}, "mean_difference": 0.213, "mean_absolute_difference_as_percent_of_the_mean_size": 12.0, "mean_absolute_difference_in_changes_between_members_as_percent_of_their_mean_size": 94.3}}}, {"quantity": "the adsorption energy, in eV", "methods_and_checks": ["Plane-wave PAW DFT on slabs in the DFT code, with no zero-point terms. A learned potential proposed the structures, r²SCAN+rVV10 converged them, and any other method is a single point on those. This sort of step hasn't been checked against measurements. Where 17 of our saddles' energies from the gas were set against experiments, mostly for small molecules on silicon and metals, r²SCAN+rVV10 was off by 0.38 eV on average (70% of their mean size), and too low in 16. On the same structures the error was 0.30 eV (55%) in rev-vdW-DF2, 0.28 eV (51%) in RPBE. RPBE has no dispersion term, so can put a state that dispersion binds, as it does a large adsorbed molecule, far too high. The methods' agreement is therefore also counted without it. A value “on a cluster” is a hybrid's on the slab, corrected to the named method on a cluster that is cut from it, and so isn't independent of that hybrid's."], "members": [{"member": "(001)-2×1", "r²SCAN+rVV10": -0.03, "CCSD(T) on a cluster": -0.04, "HSE06-D3(BJ)": -0.05, "rev-vdW-DF2": -0.03, "RPBE": 0.02, "ωB97M-V": -0.04}, {"member": "(110)", "note": "Its own record lists a doubt.", "r²SCAN+rVV10": -0.07, "CCSD(T) on a cluster": -0.06, "HSE06-D3(BJ)": -0.01, "rev-vdW-DF2": -0.15, "RPBE": -0.03, "ωB97M-V": -0.06}, {"member": "(111)", "r²SCAN+rVV10": -0.02, "CCSD(T) on a cluster": -0.04, "HSE06-D3(BJ)": -0.04, "rev-vdW-DF2": -0.03, "RPBE": 0.01, "ωB97M-V on a cluster": -0.04}], "agreement": {"margin": 0.03, "all methods but CCSD(T) on a cluster and RPBE and ωB97M-V on a cluster": {"on_each_member's_sign": {"agree": 0, "disagree": 0, "too_close_to_tell": 3}, "on_each_pair's_order": {"agree": 0, "disagree": 1, "too_close_to_tell": 2}}, "all methods": {"on_each_member's_sign": {"agree": 0, "disagree": 0, "too_close_to_tell": 3}, "on_each_pair's_order": {"agree": 0, "disagree": 1, "too_close_to_tell": 2}}, "HSE06-D3(BJ) against r²SCAN+rVV10": {"on_each_member's_sign": {"agree": 0, "disagree": 0, "too_close_to_tell": 3}, "on_each_pair's_order": {"agree": 0, "disagree": 1, "too_close_to_tell": 2}, "mean_difference": 0.00667, "mean_absolute_difference_as_percent_of_the_mean_size": 83.3, "mean_absolute_difference_in_changes_between_members_as_percent_of_their_mean_size": 160.0}, "rev-vdW-DF2 against r²SCAN+rVV10": {"on_each_member's_sign": {"agree": 1, "disagree": 0, "too_close_to_tell": 2}, "on_each_pair's_order": {"agree": 2, "disagree": 0, "too_close_to_tell": 1}, "mean_difference": -0.03, "mean_absolute_difference_as_percent_of_the_mean_size": 75.0, "mean_absolute_difference_in_changes_between_members_as_percent_of_their_mean_size": 160.0}, "ωB97M-V against r²SCAN+rVV10": {"on_each_member's_sign": {"agree": 1, "disagree": 0, "too_close_to_tell": 1}, "on_each_pair's_order": {"agree": 0, "disagree": 0, "too_close_to_tell": 1}, "mean_difference": 0.0, "mean_absolute_difference_as_percent_of_the_mean_size": 20.0, "mean_absolute_difference_in_changes_between_members_as_percent_of_their_mean_size": 50.0}, "CCSD(T) on a cluster against r²SCAN+rVV10": {"on_each_member's_sign": {"agree": 1, "disagree": 0, "too_close_to_tell": 2}, "on_each_pair's_order": {"agree": 0, "disagree": 0, "too_close_to_tell": 3}, "mean_difference": -0.00667, "mean_absolute_difference_as_percent_of_the_mean_size": 33.3, "mean_absolute_difference_in_changes_between_members_as_percent_of_their_mean_size": 60.0}, "RPBE against r²SCAN+rVV10": {"on_each_member's_sign": {"agree": 0, "disagree": 0, "too_close_to_tell": 3}, "on_each_pair's_order": {"agree": 2, "disagree": 0, "too_close_to_tell": 1}, "mean_difference": 0.04, "mean_absolute_difference_as_percent_of_the_mean_size": 100.0, "mean_absolute_difference_in_changes_between_members_as_percent_of_their_mean_size": 40.0}}}, {"quantity": "the reaction energy, in eV", "methods_and_checks": ["Plane-wave PAW DFT on slabs in the DFT code, with no zero-point terms. A learned potential proposed the structures, r²SCAN+rVV10 converged them, and any other method is a single point on those. This sort of step hasn't been checked against measurements. Where 17 of our saddles' energies from the gas were set against experiments, mostly for small molecules on silicon and metals, r²SCAN+rVV10 was off by 0.38 eV on average (70% of their mean size), and too low in 16. On the same structures the error was 0.30 eV (55%) in rev-vdW-DF2, 0.28 eV (51%) in RPBE. RPBE has no dispersion term, so can put a state that dispersion binds, as it does a large adsorbed molecule, far too high. The methods' agreement is therefore also counted without it. A value “on a cluster” is a hybrid's on the slab, corrected to the named method on a cluster that is cut from it, and so isn't independent of that hybrid's."], "members": [{"member": "(001)-2×1", "r²SCAN+rVV10": 0.55, "CCSD(T) on a cluster": 0.43, "HSE06-D3(BJ)": 0.52, "rev-vdW-DF2": 0.58, "RPBE": 0.34, "ωB97M-V": 0.45}, {"member": "(110)", "note": "Its own record lists a doubt.", "r²SCAN+rVV10": 0.17, "CCSD(T) on a cluster": 0.08, "HSE06-D3(BJ)": 0.16, "rev-vdW-DF2": 0.11, "RPBE": -0.25, "ωB97M-V": 0.11}, {"member": "(111)", "r²SCAN+rVV10": 0.54, "CCSD(T) on a cluster": 0.47, "HSE06-D3(BJ)": 0.5, "rev-vdW-DF2": 0.56, "RPBE": 0.26, "ωB97M-V on a cluster": 0.49}], "agreement": {"margin": 0.03, "all methods but CCSD(T) on a cluster and RPBE and ωB97M-V on a cluster": {"on_each_member's_sign": {"agree": 3, "disagree": 0}, "on_each_pair's_order": {"agree": 2, "disagree": 0, "too_close_to_tell": 1}}, "all methods": {"on_each_member's_sign": {"agree": 2, "disagree": 1}, "on_each_pair's_order": {"agree": 2, "disagree": 1}}, "HSE06-D3(BJ) against r²SCAN+rVV10": {"on_each_member's_sign": {"agree": 3, "disagree": 0}, "on_each_pair's_order": {"agree": 2, "disagree": 0, "too_close_to_tell": 1}, "mean_difference": -0.0267, "mean_absolute_difference_as_percent_of_the_mean_size": 6.3, "mean_absolute_difference_in_changes_between_members_as_percent_of_their_mean_size": 7.9}, "rev-vdW-DF2 against r²SCAN+rVV10": {"on_each_member's_sign": {"agree": 3, "disagree": 0}, "on_each_pair's_order": {"agree": 2, "disagree": 0, "too_close_to_tell": 1}, "mean_difference": -0.00333, "mean_absolute_difference_as_percent_of_the_mean_size": 8.7, "mean_absolute_difference_in_changes_between_members_as_percent_of_their_mean_size": 23.7}, "ωB97M-V against r²SCAN+rVV10": {"on_each_member's_sign": {"agree": 2, "disagree": 0}, "on_each_pair's_order": {"agree": 1, "disagree": 0}, "mean_difference": -0.08, "mean_absolute_difference_as_percent_of_the_mean_size": 22.2, "mean_absolute_difference_in_changes_between_members_as_percent_of_their_mean_size": 10.5}, "CCSD(T) on a cluster against r²SCAN+rVV10": {"on_each_member's_sign": {"agree": 3, "disagree": 0}, "on_each_pair's_order": {"agree": 2, "disagree": 0, "too_close_to_tell": 1}, "mean_difference": -0.0933, "mean_absolute_difference_as_percent_of_the_mean_size": 22.2, "mean_absolute_difference_in_changes_between_members_as_percent_of_their_mean_size": 13.2}, "RPBE against r²SCAN+rVV10": {"on_each_member's_sign": {"agree": 2, "disagree": 1}, "on_each_pair's_order": {"agree": 2, "disagree": 0, "too_close_to_tell": 1}, "mean_difference": -0.303, "mean_absolute_difference_as_percent_of_the_mean_size": 72.2, "mean_absolute_difference_in_changes_between_members_as_percent_of_their_mean_size": 55.3}}}]}